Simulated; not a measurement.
{"formula": "Y4O4Te3", "space_group": "Amm2", "property": "relaxed structure and formation energy", "method": {"name": "r²SCAN", "program": "dft", "known_error": "On oxides and halides in our tests, it missed measured formation enthalpies by 0.07 eV per atom and volumes by 1% on average. Its competing phases and elements may have used any of our builds. Put on one zero, their energies agreed within 0.13 meV per atom in nine of ten, but about one magnetic run in fifty ended in another state."}, "notes": ["A learned potential took the relaxation's first steps, and DFT finished it. No distortion of lower symmetry was looked for, except any that an order of spins or orbitals brings, so the crystal may be unstable against one.", "The values with spin–orbit coupling rest on a further run, with no atom moved. All the others leave it out.", "The hull is built from a list of measured and predicted phases of these elements, in the same method. Most of those were relaxed by a learned potential and then loosely by DFT, which in a few left the potential's cell as it was.", "In our tests the cohesive energies of 22 transition metals missed by 0.4 eV per atom on average, and a compound carries its elements' errors in proportion.", "A label such as Y1 counts that element's sites, in the structure's order.", "The formation energy is relative to hcp Y (ferromagnetic in r²SCAN, unlike the real metal; the moments lower that metal by about 40 meV per Y atom), O₂ molecules and trigonal Te.", "Our list of phases has no other structure of this formula, so none was compared."], "structure": {"cell": {"a": 8.764, "b": 3.943, "c": 12.937}, "sites": [["Y", "2a", 0, 0, 0], ["Y", "2b", 0.5, 0, 0.0174], ["Y", "4c", 0.2391, 0, 0.6583], ["O", "2a", 0, 0, 0.5751], ["O", "2b", 0.5, 0, 0.6037], ["O", "4c", 0.245, 0, 0.0743], ["Te", "2a", 0, 0, 0.2959], ["Te", "4c", 0.3409, 0, 0.3462]], "relaxed_in": "r²SCAN", "before_relaxation": {"source": "a calculated one from the Alexandria database", "space_group": "Amm2", "cell": {"a": 8.859, "b": 3.964, "c": 13.017}, "sites": [["Y", "2a", 0, 0, 0], ["Y", "2b", 0.5, 0, 0.01], ["Y", "4c", 0.2421, 0, 0.6549], ["O", "2a", 0, 0, 0.578], ["O", "2b", 0.5, 0, 0.5972], ["O", "4c", 0.2454, 0, 0.0703], ["Te", "2a", 0, 0, 0.3036], ["Te", "4c", 0.3386, 0, 0.3389]]}}, "values": {"formation_energy_eV_per_atom": -2.855, "energy_above_hull_meV_per_atom": 105, "cohesive_energy_eV_per_atom": 6.0, "band_gap_eV": 0.75, "gap_is_direct": false, "least_direct_gap_eV": 0.77, "density_g_per_cm3": 5.96, "volume_Å3_per_atom": 20.32, "magnetic_order": "none", "formation_energy_with_spin_orbit_eV_per_atom": -2.85, "band_gap_with_spin_orbit_eV": 0.75, "least_direct_gap_with_spin_orbit_eV": 0.78, "dimensions_of_bonding": 3, "is_polar": true, "nearest_neighbours_Å": {"Y–O": 2.2, "Te–Te": 2.79}, "neighbours": {"Y1": "4 O (2 at 2.20 and 2 at 2.35 Å) and 2 Te at 3.30 Å [1 more Te at 3.83 Å]", "Y2 and Y3": "4 O at 2.25 to 2.39 Å and 4 Te at 3.25 to 3.38 Å [more Te from 4.14 Å]", "O1": "4 Y (2 at 2.20 and 2 at 2.36 Å)", "O2": "4 Y (2 at 2.27 and 2 at 2.39 Å)", "O3": "4 Y (2 at 2.25 and 2 at 2.35 Å)", "Te1": "2 Te at 3.06 Å and 6 Y (2 at 3.30 and 4 at 3.38 Å)", "Te2": "2 Te at 2.79 and 3.06 Å and 4 Y (2 at 3.25 and 2 at 3.28 Å)"}, "shortest_distances_of_other_pairs_Å": {"Y–Y": 3.53}, "lowest_mixture_of_other_formulas": [{"formula": "Y2O2Te", "space_group": "I4/mmm", "share_of_atoms": 0.909, "formation_energy_eV_per_atom": -3.255, "structure_is_from": "the Materials Project"}, {"formula": "Te", "share_of_atoms": 0.091}], "energy_above_that_mixture_meV_per_atom": 105}, "notes_on_the_results": {"notes": ["Through its 4 O and 2 Te, Y1 shares edges with 8 Y, and corners with 6 Y (Y–O/Te–Y 138 to 140°). Through its 4 O and 4 Te, Y2 shares faces with 2 Y, edges with 6 Y, and corners with 6 Y. Through its 4 O and 4 Te, Y3 shares faces with 3 Y, edges with 6 Y, and corners with 7 Y.", "No moments survive from a start with parallel spins.", "The band gap is indirect, from the zone-boundary point k = (0.5, 0, 0) to the zone-boundary point k = (0.5, 0, 1). The least direct gap lies at the zone-boundary point k = (0.5, 0, 0). Here k is in the reciprocal axes of the conventional cell.", "At its size, the gap in r²SCAN is typically 20 to 40% too narrow, by our tests, and can be under half the real one."]}, "run_times": {"relaxation_and_ground_state": ["The learned potential PET-MAD, first guess at the structure, which DFT may not use (11 atoms): 18 s on 4 vCPUs (AMD EPYC).", "r²SCAN single point, 4 runs (11 atoms): from 14 s (48 k-points, spin-polarised) to 28 s (320 k-points) on 4 vCPUs (AMD EPYC), summing to 83 s.", "r²SCAN relaxation (11 atoms, 96 k-points, 7 steps): 13 s on 16 vCPUs (AMD EPYC).", "r²SCAN single point with band energies (11 atoms, 120 k-points, bands at 118 k-points): 14 s on 16 vCPUs (AMD EPYC).", "r²SCAN single point with band energies, 2 runs (11 atoms, 120 k-points): 15 s (bands at 7 k-points) and 22 s (bands at 36 k-points) on 4 vCPUs.", "r²SCAN+SOC single point with band energies (11 atoms, 81 k-points, bands at 11 k-points): 13 s on 16 vCPUs (AMD EPYC).", "Together these used 20 vCPU-minutes."]}}